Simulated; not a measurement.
{"molecule": "Nb(tBu)Cl4", "what": "How (tert-butyl)tetrachloroniobium ionises, takes up an electron and breaks into ions, in the gas", "formula": "C4H9Cl4Nb", "ligands": {"tBu": "tert-butyl"}, "about": "Each species is calculated as one molecule in vacuum, in its lowest form found. Molecules are chosen to fill series, and some have never been made.", "series": ["The ions of NbCl4X, in the gas", "Ions by the loss of X from NbCl4X, in the gas", "Ions by the loss of Cl from NbCl4X, in the gas"], "method": {"program": "PySCF 2.15.1, with density fitting. Our own code converges most of its orbitals, by direct minimisation, moves the atoms, and does some of its sums in a faster order.", "structures": "Relaxed in ωB97X-D3(BJ) and def2-TZVP (def2-SVP on C and H past 12 atoms), with core potentials beyond Kr, and with diffuse s and p functions for an anion. Differences of its forces gave the harmonic vibrations. Hirshfeld's charges and spins rest on spherical, spin-restricted Hartree–Fock atoms in their ground configurations, with fractional fillings.", "search": "A neutral's shapes, conformers and spins were searched with the learned potential OrbMol-v2, and then with DFT. Each ion was relaxed in its likely spins, first in def2-SVP, from the neutral's structure, from forms that the potential proposed and, with up to 8 atoms, from stretched and bent ones. It's the lowest form that any start reached, even if its bonds changed. Other isomers weren't searched for, and may lie lower. For Nb(tBu)Cl3⁻, a low form with other bonds that the search had passed over was then tried in ωB97M-V. Whatever its spin, such a further form is given only if, with the shared terms, it's over 0.05 eV below the first in ωB97M-V, and below it in another functional too.", "energies": "Differences of single points on those structures, with all electrons and scalar relativity (X2C), in x2c-TZVPPall with diffuse s, p and d functions (on H, x2c-TZVPall with a diffuse s). Each electronic state is the lowest found in ωB97X-D3(BJ), and the other methods start from it. Open shells are unrestricted, and so is a singlet where that was found to lower it. The main method is ωB97M-V, whose VV10 term is added after convergence, and B2GP-PLYP is a double hybrid. Each species has the spin that is lowest in ωB97M-V, unless all three other functionals put another lower. PBE0, and r²SCAN more so, tend to spread a hole or an extra electron too widely, which makes such ions too stable. An anion counts only if it holds its electron, in ωB97M-V and at its own structure, since the energy of one that doesn't depends on the basis.", "shared_terms": "Every method's value includes the same spin–orbit shift, from two-component X2C with Boettger's screening, in a split-valence basis, with 30% exact and 70% non-collinear Slater exchange, whose spin part is scaled where a transition metal's spin would otherwise change. In tests that scaling itself lowered a state by up to 0.14 eV (2% of an ionisation energy), and which states had it isn't recorded. The shift can also miss much of a degenerate level's lowering, which matters most in small radicals of heavy metals. Adiabatic values and thresholds are for 0 K, with the same unscaled zero-point energies. Vertical ones have none. An affinity is positive where the anion lies below the neutral.", "neutrals_whose_search_was_refined_in_PBE0-D3(BJ)_in_dft": ["Nb(tBu)Cl4", "NbCl4", "tBu"]}, "checks_against_measurements": ["On 24 measured vertical ionisation energies of transition metals' compounds (d⁰ and d¹⁰ halides and oxides, metallocenes and two carbonyls), ωB97M-V is off by a mean of 0.22 eV (2.3%), which passes the limit of 5% that was set beforehand, as do its trends. It had no case like this one, so this counts as unchecked.", "On 23 measured adiabatic ionisation energies of transition metals' compounds (small oxides, carbonyls, Cp compounds and three monofluorides), ωB97M-V is off by a mean of 0.22 eV (2.9%), which passes the limit of 5% that was set beforehand, as do its trends. It had no case like this one, so this counts as unchecked.", "On 36 measured adiabatic electron affinities of transition metals' compounds (mostly oxides and carbonyls, with only two halides), ωB97M-V is off by a mean of 0.20 eV (9.8%), which passes the limit of 12% that was set beforehand, as do its trends. It had no case like this one, so this counts as unchecked.", "On 14 measured vertical detachment energies (two thirds of them of metal halides' closed-shell anions), ωB97M-V is off by a mean of 0.13 eV (2.7%), but that is too few to judge. It gave no value for 1 more. Its mean signed error is -2.0%, and its largest is 0.22 eV. Its differences between related molecules are 17% off, and 5 of the 5 that are clearly not zero have the right sign. The other methods' mean errors are PBE0-D3(BJ) 11.1% on 14, r²SCAN-D4 15.0% on 14, B2GP-PLYP-D3(BJ) 5.4% on 14, CCSD(T) 1.2% on 14.", "On 16 measured thresholds of dissociative ionisation (of halomethanes, three hydrides and three carbonyls), ωB97M-V is off by a mean of 0.25 eV (2.1%), which passes the limit of 3% that was set beforehand, as do its trends. It had no case like this one, so this counts as unchecked.", "Vertical affinities and the other thresholds have no check of their own."], "check_of_the_search": "120 of these molecules, of up to 25 atoms, were drawn at random and calculated again from other starts, with twice the search. Of 63 main-group ones, 59 kept their ionisation energies and adiabatic affinity within 0.05 eV (about 0.5% of an ionisation energy), and in 1 a value changed by over 0.2 eV or only one search found the ion. Of 57 with a transition metal, 54 kept their ionisation energies and adiabatic affinity within 0.05 eV (about 0.5% of an ionisation energy), and in none a value changed by over 0.2 eV or only one search found the ion.", "check_in_a_second_code": "Psi4 1.11 repeated ωB97M-V's single points for 56 small molecules drawn at random, from its own first guess and with no search for the electronic state. Of 99 adiabatic ionisation energies and affinities, 88 agree within 0.02 eV (about 0.2% of an ionisation energy, or 1% of an affinity), and 9 differ by over 0.1 eV. In 8 of those Psi4's total energies are the higher, as they would be if it stopped in a higher state. The median difference is 0.3 meV. ", "ionisation": {"vertical_ionisation_energy": {"eV": {"ωB97M-V": 9.75, "PBE0-D3(BJ)": 9.5, "r²SCAN-D4": 9.28, "B2GP-PLYP-D3(BJ)": 9.61}, "agreement": "They agree on its sign, and span 0.47 eV (5% of ωB97M-V's).", "of_which_eV": {"spin–orbit": 0.0}}, "adiabatic_ionisation_energy": {"the_ion_is": "loosely held pieces", "eV": {"ωB97M-V": 7.35, "PBE0-D3(BJ)": 7.47, "r²SCAN-D4": 7.47, "B2GP-PLYP-D3(BJ)": 7.72}, "agreement": "They agree on its sign, and span 0.37 eV (5% of ωB97M-V's).", "of_which_eV": {"zero-point": -0.1, "spin–orbit": 0.0}}, "the_ion's_relaxation_from_the_neutral's_structure_in_ωB97M-V_eV": -2.3, "the_orbital_that_is_emptied_in_ωB97M-V": {"percent_on": {"C 2p": 46, "Nb 4d": 22, "H 1s": 14, "Cl 3p": 12}, "rms_radius_Å": 2.0, "without_that_electron_it_is_a": "doublet"}, "notes": ["Nb(tBu)Cl4⁺ has 1 stretched or broken Nb–C bond (4.56 Å). Without the long bond, its pieces are NbCl4 (Hirshfeld charge +0.13) and C4H9 (Hirshfeld charge +0.87).", "A spectrum is unlikely to show the adiabatic value, since that form is so unlike the neutral, and a barrier may lie between them."]}, "attachment": {"vertical_electron_affinity": {"eV": {"ωB97M-V": 2.57, "PBE0-D3(BJ)": 2.39, "r²SCAN-D4": 2.17, "B2GP-PLYP-D3(BJ)": 2.29}, "agreement": "They agree on its sign, and span 0.40 eV (16% of ωB97M-V's).", "of_which_eV": {"spin–orbit": 0.01}}, "adiabatic_electron_affinity": {"eV": {"ωB97M-V": 2.96, "PBE0-D3(BJ)": 2.73, "r²SCAN-D4": 2.57, "B2GP-PLYP-D3(BJ)": 2.65}, "agreement": "They agree on its sign, and span 0.39 eV (13% of ωB97M-V's).", "of_which_eV": {"zero-point": 0.04, "spin–orbit": 0.01}}, "anion's_vertical_detachment_energy": {"eV": {"ωB97M-V": 3.17, "PBE0-D3(BJ)": 2.95, "r²SCAN-D4": 2.7, "B2GP-PLYP-D3(BJ)": 2.85}, "agreement": "They agree on its sign, and span 0.47 eV (15% of ωB97M-V's).", "of_which_eV": {"spin–orbit": 0.01}}, "the_ion's_relaxation_from_the_neutral's_structure_in_ωB97M-V_eV": -0.35, "the_extra_electron's_orbital_in_the_relaxed_anion_in_ωB97M-V": {"percent_on": {"Nb 4d": 73, "Cl 3p": 20, "beyond the free atoms' filled and partly filled shells": 6}, "rms_radius_Å": 1.6, "without_that_electron_it_is_a": "singlet"}}, "breaking": {"a_threshold_is": "The least energy that an electron has to bring, for two parts at rest in their lowest forms. An ion can appear later than that, since no barrier or rate of breaking is calculated, and attachment happens only at the molecule's resonances, which aren't calculated either. A negative threshold means that the step gives out energy. To break a bond into neutrals or an ion pair, an electron usually has to excite the molecule first, which can take several eV more than the energy given. Only the breaks that are listed were calculated, and another, such as one within a ligand or the loss of H2 or HX, may need less.", "breaks": [{"parts": [{"species": "NbCl4", "name": "niobium tetrachloride", "spins": {"NbCl4": "doublet", "NbCl4⁺": "singlet", "NbCl4⁻": "triplet"}, "in_ωB97M-V_eV": {"adiabatic ionisation energy": 7.92, "adiabatic electron affinity": 2.69}}, {"species": "tBu", "name": "tert-butyl radical", "spins": {"tBu": "doublet", "tBu⁺": "singlet", "tBu⁻": "singlet"}, "in_ωB97M-V_eV": {"adiabatic ionisation energy": 6.61, "adiabatic electron affinity": -0.14}}], "thresholds": [{"bond dissociation energy at 0 K": "Nb(tBu)Cl4 → NbCl4 + tBu", "eV": {"ωB97M-V": 1.12, "PBE0-D3(BJ)": 1.1, "r²SCAN-D4": 1.12, "B2GP-PLYP-D3(BJ)": 1.4}, "agreement": "They agree on its sign, and span 0.30 eV (27% of ωB97M-V's).", "of_which_eV": {"zero-point": -0.14, "spin–orbit": 0.0}}, {"dissociative ionisation": "e⁻ + Nb(tBu)Cl4 → NbCl4⁺ + tBu + 2 e⁻", "eV": {"ωB97M-V": 9.04, "PBE0-D3(BJ)": 8.87, "r²SCAN-D4": 8.7, "B2GP-PLYP-D3(BJ)": 9.02}, "agreement": "They agree on its sign, and span 0.34 eV (4% of ωB97M-V's).", "of_which_eV": {"zero-point": -0.12, "spin–orbit": 0.0}, "dissociation_energy_of_Nb(tBu)Cl4⁺_into_these_in_ωB97M-V_eV": 1.69}, {"dissociative ionisation": "e⁻ + Nb(tBu)Cl4 → NbCl4 + tBu⁺ + 2 e⁻", "eV": {"ωB97M-V": 7.73, "PBE0-D3(BJ)": 7.85, "r²SCAN-D4": 7.89, "B2GP-PLYP-D3(BJ)": 8.11}, "agreement": "They agree on its sign, and span 0.38 eV (5% of ωB97M-V's).", "of_which_eV": {"zero-point": -0.14, "spin–orbit": 0.0}, "dissociation_energy_of_Nb(tBu)Cl4⁺_into_these_in_ωB97M-V_eV": 0.38}, {"dissociative attachment": "e⁻ + Nb(tBu)Cl4 → NbCl4⁻ + tBu", "eV": {"ωB97M-V": -1.58, "PBE0-D3(BJ)": -1.45, "r²SCAN-D4": -1.31, "B2GP-PLYP-D3(BJ)": -1.1}, "agreement": "They agree on its sign, and span 0.48 eV (30% of ωB97M-V's).", "of_which_eV": {"zero-point": -0.17, "spin–orbit": 0.0}, "dissociation_energy_of_Nb(tBu)Cl4⁻_into_these_in_ωB97M-V_eV": 1.39}, {"dissociative attachment": "e⁻ + Nb(tBu)Cl4 → NbCl4 + tBu⁻", "eV": {"ωB97M-V": 1.25, "PBE0-D3(BJ)": 1.34, "r²SCAN-D4": 1.35, "B2GP-PLYP-D3(BJ)": 1.54}, "agreement": "They agree on its sign, and span 0.29 eV (23% of ωB97M-V's).", "of_which_eV": {"zero-point": -0.21, "spin–orbit": 0.0}, "dissociation_energy_of_Nb(tBu)Cl4⁻_into_these_in_ωB97M-V_eV": 4.22}, {"ion pair": "e⁻ + Nb(tBu)Cl4 → NbCl4⁻ + tBu⁺ + e⁻", "eV": {"ωB97M-V": 5.04, "PBE0-D3(BJ)": 5.3, "r²SCAN-D4": 5.47, "B2GP-PLYP-D3(BJ)": 5.61}, "agreement": "They agree on its sign, and span 0.57 eV (11% of ωB97M-V's).", "of_which_eV": {"zero-point": -0.16, "spin–orbit": 0.0}}]}, {"parts": [{"species": "Nb(tBu)Cl3", "name": "(tert-butyl)trichloroniobium", "spins": {"Nb(tBu)Cl3": "doublet", "Nb(tBu)Cl3⁺": "singlet", "Nb(tBu)Cl3⁻": "triplet"}, "in_ωB97M-V_eV": {"adiabatic ionisation energy": 7.19, "adiabatic electron affinity, to Nb(tBu)Cl3⁻ (rearranged)": 2.05}, "notes": ["Nb(tBu)Cl3 has 1 further Nb–C contact at a bonding distance (2.51 Å) and 1 further Nb–H contact at a bonding distance (2.16 Å).", "Nb(tBu)Cl3⁻ has 1 stretched or broken Nb–H bond (3.18 Å).", "In ωB97M-V a triplet form of Nb(tBu)Cl3⁻ with the neutral's bonds lies 0.09 eV higher at 0 K, and gives an affinity of 1.97 eV."]}, {"species": "Cl", "name": "chlorine atom", "spins": {"Cl": "doublet", "Cl⁺": "triplet", "Cl⁻": "singlet"}, "in_ωB97M-V_eV": {"adiabatic ionisation energy": 12.99, "adiabatic electron affinity": 3.59}}], "thresholds": [{"bond dissociation energy at 0 K": "Nb(tBu)Cl4 → Nb(tBu)Cl3 + Cl", "eV": {"ωB97M-V": 2.78, "PBE0-D3(BJ)": 2.88, "r²SCAN-D4": 3.12, "B2GP-PLYP-D3(BJ)": 3.03}, "agreement": "They agree on its sign, and span 0.34 eV (12% of ωB97M-V's).", "of_which_eV": {"zero-point": -0.07, "spin–orbit": -0.04}}, {"dissociative ionisation": "e⁻ + Nb(tBu)Cl4 → Nb(tBu)Cl3⁺ + Cl + 2 e⁻", "eV": {"ωB97M-V": 9.97, "PBE0-D3(BJ)": 9.91, "r²SCAN-D4": 9.98, "B2GP-PLYP-D3(BJ)": 9.96}, "agreement": "They agree on its sign, and span 0.07 eV (1% of ωB97M-V's).", "of_which_eV": {"zero-point": -0.06, "spin–orbit": -0.04}, "dissociation_energy_of_Nb(tBu)Cl4⁺_into_these_in_ωB97M-V_eV": 2.61}, {"dissociative ionisation": "e⁻ + Nb(tBu)Cl4 → Nb(tBu)Cl3 + Cl⁺ + 2 e⁻", "eV": {"ωB97M-V": 15.76, "PBE0-D3(BJ)": 15.85, "r²SCAN-D4": 16.15, "B2GP-PLYP-D3(BJ)": 15.92}, "agreement": "They agree on its sign, and span 0.39 eV (2% of ωB97M-V's).", "of_which_eV": {"zero-point": -0.07, "spin–orbit": -0.01}, "dissociation_energy_of_Nb(tBu)Cl4⁺_into_these_in_ωB97M-V_eV": 8.41}, {"dissociative attachment": "e⁻ + Nb(tBu)Cl4 → Nb(tBu)Cl3⁻ (rearranged) + Cl", "eV": {"ωB97M-V": 0.73, "PBE0-D3(BJ)": 0.94, "r²SCAN-D4": 1.23, "B2GP-PLYP-D3(BJ)": 1.13}, "agreement": "They agree on its sign, and span 0.50 eV (68% of ωB97M-V's).", "of_which_eV": {"zero-point": -0.13, "spin–orbit": -0.04}, "dissociation_energy_of_Nb(tBu)Cl4⁻_into_these_in_ωB97M-V_eV": 3.69}, {"dissociative attachment": "e⁻ + Nb(tBu)Cl4 → Nb(tBu)Cl3 + Cl⁻", "eV": {"ωB97M-V": -0.81, "PBE0-D3(BJ)": -0.64, "r²SCAN-D4": -0.45, "B2GP-PLYP-D3(BJ)": -0.47}, "agreement": "They agree on its sign, and span 0.36 eV (44% of ωB97M-V's).", "of_which_eV": {"zero-point": -0.07, "spin–orbit": 0.0}, "dissociation_energy_of_Nb(tBu)Cl4⁻_into_these_in_ωB97M-V_eV": 2.16}, {"ion pair": "e⁻ + Nb(tBu)Cl4 → Nb(tBu)Cl3⁺ + Cl⁻ + e⁻", "eV": {"ωB97M-V": 6.38, "PBE0-D3(BJ)": 6.39, "r²SCAN-D4": 6.41, "B2GP-PLYP-D3(BJ)": 6.45}, "agreement": "They agree on its sign, and span 0.07 eV (1% of ωB97M-V's).", "of_which_eV": {"zero-point": -0.06, "spin–orbit": 0.0}}]}], "notes": ["In ωB97M-V the lowest dissociative ionisation here is e⁻ + Nb(tBu)Cl4 → NbCl4 + tBu⁺ + 2 e⁻, at 7.73 eV. It's the lowest in the other methods too.", "In ωB97M-V the lowest dissociative attachment here is e⁻ + Nb(tBu)Cl4 → NbCl4⁻ + tBu, at -1.58 eV. It's the lowest in the other methods too."]}, "structures": [{"species": "Nb(tBu)Cl4", "spin": "singlet", "in_ωB97X-D3(BJ)": {"parts": [{"part": "Nb", "count": 1, "Hirshfeld_charge_e": 0.74}, {"part": "tBu", "count": 1, "distances_Å": {"Nb–C": 2.138}, "Hirshfeld_charge_e": -0.02}, {"part": "Cl", "count": 2, "distances_Å": {"Nb–Cl": 2.311}, "Hirshfeld_charge_e": -0.18}, {"part": "Cl", "count": 1, "distances_Å": {"Nb–Cl": 2.3}, "Hirshfeld_charge_e": -0.2}, {"part": "Cl", "count": 1, "distances_Å": {"Nb–Cl": 2.268}, "Hirshfeld_charge_e": -0.16}], "angles_degrees": {"C–Nb–Cl": [93, 112, 118], "Cl–Nb–Cl": [87, 91, 130, 174]}, "zero_point_energy_eV": 3.471, "atoms_Å": "Nb 0.000 0.000 0.000; C 0.654 2.179 -1.729; C 0.219 0.728 -1.998; C -1.098 0.675 -2.793; C 1.290 -0.038 -2.795; H 0.805 2.686 -2.699; H 1.607 2.237 -1.178; H -0.108 2.751 -1.176; H -1.530 -0.338 -2.812; H -0.885 0.964 -3.837; H -1.853 1.361 -2.391; H 1.272 0.325 -3.838; H 1.092 -1.121 -2.819; H 2.298 0.116 -2.392; Cl 2.215 -0.647 0.123; Cl 0.451 1.456 1.723; Cl -0.667 -2.167 0.048; Cl -2.196 0.709 0.131"}}, {"species": "Nb(tBu)Cl4⁺", "spin": "doublet", "⟨S²⟩_in_ωB97M-V": 0.75, "starts_relaxed": {"by the learned potential": 23, "by DFT": 4}, "in_ωB97X-D3(BJ)": {"parts": [{"part": "Nb", "count": 1, "Hirshfeld_charge_e": 0.69, "Hirshfeld_spin": 0.79}, {"part": "tBu", "count": 1, "distances_Å": {"Nb–C": 4.565}, "Hirshfeld_charge_e": 0.87, "Hirshfeld_spin": 0.01}, {"part": "Cl", "count": 1, "distances_Å": {"Nb–Cl": 2.301}, "Hirshfeld_charge_e": -0.18, "Hirshfeld_spin": 0.07}, {"part": "Cl", "count": 2, "distances_Å": {"Nb–Cl": 2.238}, "Hirshfeld_charge_e": -0.11, "Hirshfeld_spin": 0.03}, {"part": "Cl", "count": 1, "distances_Å": {"Nb–Cl": 2.282}, "Hirshfeld_charge_e": -0.17, "Hirshfeld_spin": 0.08}], "angles_degrees": {"C–Nb–Cl": [39, 63, 109, 127], "Cl–Nb–Cl": [101, 107, 108, 123]}, "zero_point_energy_eV": 3.368, "atoms_Å": "Nb 0.000 0.000 0.000; C 0.820 3.164 -2.983; C 0.509 2.151 -3.994; C -0.884 1.776 -4.230; C 1.565 1.589 -4.840; H 0.701 4.125 -3.531; H 1.851 3.113 -2.611; H 0.076 3.183 -2.173; H -1.036 0.947 -3.503; H -1.067 1.369 -5.234; H -1.598 2.560 -3.942; H 1.586 2.278 -5.714; H 1.303 0.599 -5.240; H 2.560 1.606 -4.376; Cl 1.264 -0.090 -1.921; Cl 1.229 1.054 1.545; Cl -0.898 -2.021 0.324; Cl -1.662 1.426 -0.642"}}, {"species": "Nb(tBu)Cl4⁻", "spin": "doublet", "⟨S²⟩_in_ωB97M-V": 0.75, "starts_relaxed": {"by the learned potential": 23, "by DFT": 3}, "in_ωB97X-D3(BJ)": {"parts": [{"part": "Nb", "count": 1, "Hirshfeld_charge_e": 0.6, "Hirshfeld_spin": 0.82}, {"part": "tBu", "count": 1, "distances_Å": {"Nb–C": 2.16}, "Hirshfeld_charge_e": -0.31, "Hirshfeld_spin": 0.03}, {"part": "Cl", "count": 2, "distances_Å": {"Nb–Cl": 2.418}, "Hirshfeld_charge_e": -0.34, "Hirshfeld_spin": 0.06}, {"part": "Cl", "count": 1, "distances_Å": {"Nb–Cl": 2.367}, "Hirshfeld_charge_e": -0.31, "Hirshfeld_spin": 0.0}, {"part": "Cl", "count": 1, "distances_Å": {"Nb–Cl": 2.337}, "Hirshfeld_charge_e": -0.29, "Hirshfeld_spin": 0.03}], "angles_degrees": {"C–Nb–Cl": [94, 103, 119], "Cl–Nb–Cl": [87, 90, 91, 138, 172]}, "zero_point_energy_eV": 3.426, "atoms_Å": "Nb 0.000 0.000 0.000; C 0.636 2.063 -1.825; C 0.186 0.610 -2.064; C -1.128 0.578 -2.855; C 1.252 -0.157 -2.859; H 0.792 2.569 -2.798; H 1.588 2.115 -1.270; H -0.119 2.644 -1.269; H -1.538 -0.444 -2.911; H -0.945 0.925 -3.893; H -1.899 1.217 -2.405; H 1.293 0.233 -3.897; H 1.014 -1.232 -2.914; H 2.250 -0.063 -2.411; Cl 2.299 -0.730 0.167; Cl 0.507 1.563 1.704; Cl -0.712 -2.220 -0.153; Cl -2.293 0.745 0.180"}}], "run_times": ["ωB97X-D3(BJ) relaxations of a neutral species, with its vibrations, and its single points in four functionals and with spin–orbit coupling, and its ions at that structure, its Hartree–Fock orbitals and its dipole in small fields, in PySCF (18 atoms): 1,365 s on 16 vCPUs (Intel Xeon).", "search over the ions' shapes, conformers and spins, with the learned potential OrbMol-v2, 4 runs (5 to 18 atoms): 20 to 94 s each on 4 vCPUs (AMD EPYC).", "ωB97X-D3(BJ) relaxations of a cation, with its vibrations, and its single points in four functionals and with spin–orbit coupling, in PySCF (18 atoms): 3,137 s on 16 vCPUs (AMD EPYC).", "ωB97X-D3(BJ) relaxations of an anion, with its vibrations, and its single points in four functionals and with spin–orbit coupling, in PySCF (18 atoms): 2,660 s on 16 vCPUs (Intel Xeon).", "ωB97X-D3(BJ) relaxations of a neutral species, with its vibrations, and its single points in four functionals and with spin–orbit coupling, and its ions at that structure, its Hartree–Fock orbitals and its dipole in small fields, in PySCF, 2 runs (5 to 17 atoms): 630 to 2,880 s each on 8 vCPUs (AMD EPYC, Intel Xeon).", "ωB97X-D3(BJ) relaxations of a cation, with its vibrations, and its single points in four functionals and with spin–orbit coupling, in PySCF, 2 runs (5 to 17 atoms): 437 to 928 s each on 8 vCPUs (AMD EPYC).", "ωB97X-D3(BJ) relaxations of an anion, with its vibrations, and its single points in four functionals and with spin–orbit coupling, in PySCF, 3 runs (5 to 17 atoms): 866 to 4,125 s each on 8 vCPUs (AMD EPYC).", "ωB97X-D3(BJ) relaxations of a neutral species, with its vibrations, and its single points in four functionals and with spin–orbit coupling, and its ions at that structure, its Hartree–Fock orbitals and its dipole in small fields, in PySCF, 2 runs (1 to 13 atoms): 20 to 315 s each on 4 vCPUs (AMD EPYC).", "ωB97X-D3(BJ) relaxations of a cation, with its vibrations, and its single points in four functionals and with spin–orbit coupling, in PySCF, 2 runs (1 to 13 atoms): 14 to 149 s each on 4 vCPUs (AMD EPYC).", "ωB97X-D3(BJ) relaxations of an anion, with its vibrations, and its single points in four functionals and with spin–orbit coupling, in PySCF, 2 runs (1 to 13 atoms): 13 to 297 s each on 4 vCPUs (AMD EPYC).", "search over shapes, conformers and spins, with the learned potential OrbMol-v2 (17 atoms): 31 s on 4 vCPUs (AMD EPYC)."]}